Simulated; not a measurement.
{"formula": "NiV2(PO4)3", "space_group": "P-1", "property": "Bader charges", "method": {"name": "r²SCAN+U (U = 2.4 eV on Ni and 1 eV on V), with Bader's analysis of the density", "program": "our DFT code", "known_error": "In our tests on over 100 crystals, our DFT code's and VASP's mean charges of an element differed by 0.01 e in the median, and by about 0.3 e at most, in perchlorates, where our DFT code's match a calculation with all the electrons."}, "notes": ["Sites are numbered by element in the order of the structure's list, and are given only where an element's atoms differ by 0.05 e or more.", "A Bader charge is not an oxidation state: in a salt it's usually smaller, and in an alloy it also counts how the atoms share the space.", "Our own script averages the atoms' charges, and gives any maximum of the density on a bond between two like atoms of a non-metal or metalloid to those atoms.", "The remaining notes are on the crystal's structure and ground state.", "The crystal's structure is within 0.1 Å of space group R-3c.", "In our tests on oxides, the gap in r²SCAN with a U missed measured ones by 0.5 eV on average, and was about as often too wide as too narrow.", "r²SCAN+U can choose the wrong magnetic order, or give one to a crystal that really has none.", "With a U, an order of the d orbitals can distort a crystal far more than it really does."], "structure": {"cell": {"a": 8.34, "b": 8.362, "c": 8.396, "alpha": 61.01, "beta": 61.29, "gamma": 61.26}, "sites": [["Ni", "1a", 0, 0, 0], ["Ni", "1h", 0.5, 0.5, 0.5], ["V", "2i", 0.1426, 0.1386, 0.14], ["V", "2i", 0.3566, 0.3573, 0.357], ["P", "2i", 0.044, 0.7493, 0.4569], ["P", "2i", 0.25, 0.543, 0.9564], ["P", "2i", 0.4563, 0.0433, 0.7485], ["O", "2i", 0.0073, 0.8122, 0.6139], ["O", "2i", 0.0542, 0.9083, 0.2579], ["O", "2i", 0.0914, 0.7414, 0.9465], ["O", "2i", 0.1162, 0.3228, 0.4987], ["O", "2i", 0.1858, 0.3851, 0.9916], ["O", "2i", 0.2445, 0.5873, 0.4364], ["O", "2i", 0.2583, 0.0523, 0.9054], ["O", "2i", 0.3219, 0.4961, 0.1165], ["O", "2i", 0.387, 0.9935, 0.1842], ["O", "2i", 0.4126, 0.5615, 0.7577], ["O", "2i", 0.4404, 0.2429, 0.5857], ["O", "2i", 0.4956, 0.1168, 0.3236]], "relaxed_in": "r²SCAN+U (U = 2.4 eV on Ni and 1 eV on V)", "starting_structure": "a calculated one from the Materials Project"}, "values": {"mean_charges_e": {"Ni": 1.46, "V": 2.2, "P": 3.9, "O": -1.46}, "charges_of_unlike_sites_e": {"V1": 2.1, "V2": 2.3, "O1": -1.51, "O2": -1.48, "O3": -1.49, "O4": -1.42, "O5": -1.49, "O6": -1.45, "O7": -1.49, "O8": -1.43, "O9": -1.49, "O10": -1.45, "O11": -1.45, "O12": -1.42}, "mean_basin_volumes_Å3": {"Ni": 10.3, "V": 7.3, "P": 2.8, "O": 14.8}}, "ground_state": {"method": "r²SCAN+U", "program": "our DFT code", "energy_above_hull_meV_per_atom": 20, "magnetic_order": "ferrimagnetic"}, "notes_on_the_results": {"notes": ["The remaining notes are on the crystal's structure and ground state.", "The crystal's relaxation began in space group R-3c with 36 atoms in the primitive cell, and didn't keep that symmetry."]}, "run_times": {"this_property": ["Our DFT code, r²SCAN+U single point with Bader charges (36 atoms, 6×6×6 k-mesh, spin-polarised): 4.8 min on 16 vCPUs (AMD EPYC)."]}}